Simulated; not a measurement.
{"formula": "Cu2Te2Se5", "space_group": "C2/m", "property": "phonon spectrum", "method": {"name": "harmonic phonons by finite displacements in r²SCAN+rVV10", "program": "Our DFT code for the forces and phonopy 4.13 for the interpolation, with our own scripts for the force constants and sums", "known_error": "In our tests of r²SCAN, 11 of 136 crystals with a measured structure had an imaginary mode, and in 7 crystals whose lowest mode was at 20i to 73i cm⁻¹, VASP's lay within 9 cm⁻¹ of it."}, "notes": ["The force constants are from frozen waves at 6 distinct wavevectors, on a superlattice that is at least 8 Å across.", "The electrons are smeared by 0.15 eV, which weakens any anomaly that comes from the Fermi surface.", "The zone's boundary is listed only where a wave doubles the cell.", "In a metal an imaginary mode can depend on the functional: in our test on a compound without moments, one of about 70i cm⁻¹ in r²SCAN was a real 75 in PBEsol.", "The k-points can move a metal's low modes far: in our tests a denser mesh raised one by half in one metal, and made a large imaginary one real in another.", "The dispersion's lines are in the reciprocal axes of the conventional cell, and run from Γ up to the wave that doubles the primitive cell. A point with * is interpolated, which is least sure for the lowest branches, and can make a real mode imaginary. On a superlattice under 10 Å across, a low mode with * can be off by half or more, as one was in our test of HfVGe.", "A negative frequency is an imaginary one.", "Wavevectors q are in the reciprocal axes of the conventional cell.", "The values leave out spin–orbit coupling.", "The remaining notes are on the crystal's structure and ground state.", "r²SCAN+rVV10 puts Cu's and Ag's filled d levels too high, so such a compound's gap is typically 0.6 to 1.1 eV too narrow, and can close."], "caution": "Some of these results are doubtful; see the notes after them.", "values": {"has_imaginary_modes": true, "most_imaginary_frequency_cm-1": -52, "most_imaginary_at": "q = (1, 0, 1/2)", "highest_frequency_cm-1": 226, "optical_frequencies_at_gamma_cm-1": [-43, 32, 41, 52, 55, 60, 61, 81, 83, 88, 89, 94, 115, 137, 143, 146, 172, 176, 185, 185, 207, 211, 220, 221], "frequencies_at_zone_boundary_cm-1": {"q = (1, 0, 1/2)": [-52, -19, 27, 35, 47, 51, 58, 62, 69, 79, 79, 82, 87, 103, 104, 122, 130, 137, 143, 163, 172, 185, 186, 211, 212, 220, 226], "q = (0, 0, 1/2)": [-47, -18, 29, 32, 49, 52, 60, 65, 73, 76, 79, 80, 88, 102, 107, 122, 132, 135, 141, 167, 170, 186, 186, 210, 212, 220, 224], "q = (1, 0, 0)": [-45, -12, 19, 33, 33, 40, 44, 51, 55, 68, 76, 81, 90, 92, 99, 117, 140, 146, 149, 170, 173, 185, 185, 209, 211, 218, 223], "q = (1/2, 1/2, 0)": [23, 39, 50, 52, 59, 64, 73, 74, 79, 91, 92, 95, 101, 110, 121, 139, 142, 146, 154, 166, 167, 180, 181, 212, 212, 222, 224], "q = (1/2, 1/2, 1/2)": [26, 43, 46, 48, 57, 58, 65, 67, 80, 83, 86, 92, 93, 106, 116, 133, 143, 159, 165, 167, 168, 187, 190, 213, 216, 217, 218]}, "dispersion_cm-1": {"(ζ, 0, 0)": {"ζ = 0": [-43, 0, 0, 0, 32, 41, 52, 55, 60, 61, 81, 83, 89, 89, 94, 115, 137, 143, 146, 172, 176, 185, 185, 207, 211, 220, 221], "ζ = 1/2*": [-44, -8, 13, 18, 34, 41, 49, 55, 55, 66, 78, 82, 90, 91, 97, 116, 139, 144, 147, 171, 174, 185, 185, 208, 211, 219, 223], "ζ = 1": [-45, -12, 19, 33, 33, 40, 44, 51, 55, 68, 76, 81, 90, 92, 99, 117, 140, 146, 149, 170, 173, 185, 185, 209, 211, 218, 223]}, "(0, ζ, 0)": {"ζ = 0": [-43, 0, 0, 0, 32, 41, 52, 55, 60, 61, 81, 83, 89, 89, 94, 115, 137, 143, 146, 172, 176, 185, 185, 207, 211, 220, 221], "ζ = 1/2*": [23, 39, 50, 53, 59, 64, 73, 74, 80, 90, 92, 95, 101, 110, 121, 139, 142, 145, 154, 166, 167, 180, 181, 212, 212, 222, 224], "ζ = 1": [-45, -12, 19, 33, 33, 40, 44, 51, 55, 68, 76, 81, 90, 92, 99, 117, 140, 146, 149, 170, 173, 185, 185, 209, 211, 218, 223]}, "(0, 0, ζ)": {"ζ = 0": [-43, 0, 0, 0, 32, 41, 52, 55, 60, 61, 81, 83, 89, 89, 94, 115, 137, 143, 146, 172, 176, 185, 185, 207, 211, 220, 221], "ζ = 1/4*": [-45, 16, 23, 28, 46, 48, 52, 60, 61, 70, 77, 80, 83, 89, 110, 120, 134, 138, 150, 167, 173, 185, 185, 208, 211, 220, 223], "ζ = 1/2": [-47, -18, 29, 32, 49, 52, 60, 65, 73, 76, 79, 80, 88, 102, 107, 122, 132, 135, 141, 167, 170, 186, 186, 210, 212, 220, 224]}}, "density_of_states": {"bin_width_cm-1": 20, "percent_of_modes": [1, 7, 12, 14, 13, 8, 6, 8, 7, 7, 11, 4], "percent_imaginary": 1.9}, "mean_frequency_cm-1": null, "zero_point_energy_meV_per_atom": null, "vibrational_entropy_J_per_K_mol_atoms": null, "isochoric_heat_capacity_J_per_K_mol_atoms": null}, "structure": {"cell": {"a": 17.774, "b": 4.037, "c": 6.422, "beta": 99.38}, "sites": [["Cu", "4i", 0.1286, 0, 0.8849], ["Te", "4i", 0.4232, 0, 0.6913], ["Se", "2a", 0, 0, 0], ["Se", "4i", 0.1525, 0, 0.5424], ["Se", "4i", 0.324, 0, 0.9368]], "relaxed_in": "r²SCAN+rVV10", "starting_structure": "a calculated one from the Alexandria database"}, "ground_state": {"method": "r²SCAN+rVV10", "program": "our DFT code", "energy_above_hull_meV_per_atom": 99, "magnetic_order": "none"}, "notes_on_the_results": {"notes": ["The imaginary modes weren't calculated again with more k-points, although too few can make one where the bands are steep.", "There are imaginary modes at 4 of the 6 wavevectors that were calculated. The lowest calculated mode is 52i cm⁻¹ at q = (1, 0, 1/2). It has 81% of its kinetic energy on Te and 14% on Se, and moves the atoms mostly along b. Te moves furthest. So the crystal, as calculated, would distort at 0 K, unless zero-point motion prevents it. Heat can make such a structure stable, which harmonic phonons can't show.", "The sums over the modes don't count as values, since they need every mode to be real. With every imaginary mode, which is 1.9% of all, taken as a real one of the same size, the sums over the zone give a mean frequency of 116 cm⁻¹, a zero-point energy of 21.6 meV per atom, and at 298 K an entropy of 44.2 and a heat capacity of 24.1 J/(K·mol of atoms). The lowest gap in the spectrum runs from 191 to 207 cm⁻¹.", "It's calculated as a metal, without LO–TO splitting, so if the real crystal has a gap, the top of each band of modes may be too low."]}, "run_times": {"this_property": ["Our DFT code, r²SCAN+rVV10 single point, 86 runs: from 13 s (9 atoms, 288 k-points) to 1.7 min (18 atoms, 144 k-points) on 16 vCPUs, summing to 68 min.", "phonopy, phonon spectrum and thermal properties from given force constants (9 atoms): 2 s on 4 vCPUs (AMD EPYC).", "phonopy, phonon density of states from given force constants (9 atoms): 2 s on 4 vCPUs (AMD EPYC).", "phonopy, phonon dispersion from given force constants (9 atoms): 2 s on 4 vCPUs (AMD EPYC).", "Together these used 18 vCPU-hours."]}}